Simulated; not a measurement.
{"formula": "CuMn2O4", "space_group": "I4_1/amd", "property": "magnetic ground state among collinear orders", "method": {"name": "r²SCAN+U (U = 1.7 eV on Mn)", "program": "dft", "known_error": "On oxides and halides with a U in our tests, it told rightly whether a magnet has a net moment or is an antiferromagnet in 158 of 184, missed measured ordered moments by 0.3 μB on average, and gave an order to 10 of 11 that really have none. Its competing phases and elements may have used any of our builds. Put on one zero, their energies agreed within 0.13 meV per atom in nine of ten, but about one magnetic run in fifty ended in another state."}, "notes": ["The moments are spins alone, and a site's is that within a sphere whose radius is about 0.4 of its atom's shortest bond.", "The polarisation is averaged over about 0.1 eV.", "r²SCAN binds monovalent Cu in oxides too weakly against divalent Cu and the metal, by about 0.1 eV for each Cu atom in our test against measurement. So it makes Cu₂O unstable against CuO and Cu, though the real one is stable.", "With a U, an order of the d orbitals can distort a crystal far more than it really does."], "caution": "Some of these results are doubtful; see the notes after them.", "structure": {"origin_choice": 2, "cell": {"a": 5.797, "c": 8.796}, "sites": [["Cu", "4a", 0, 0.75, 0.125], ["Mn", "8d", 0, 0, 0.5], ["O", "16h", 0, 0.0261, 0.2574]], "relaxed_in": "r²SCAN+U (U = 1.7 eV on Mn)", "starting_structure": "a calculated one from the Materials Project"}, "values": {"magnetic_order": "ferrimagnetic", "kind_of_order_is_decided_in_this_method": false, "net_moment_μB_per_formula_unit": 7.0, "magnetisation_T": 1.1, "site_moments_μB": {"Cu": -0.45, "Mn": 3.33, "O": -0.06}, "spin_polarisation_at_fermi_level_percent": 100, "whole_band_gap_of_the_insulating_spin_eV": 2.29, "list_of_orders_from_another_structure_or_filling": [{"order": "parallel spins on Mn with Cu opposed", "energy_meV_per_magnetic_atom": 0}, {"order": "spins opposed in all of the Mn–Mn pairs at 2.90 Å, half at 3.01 Å and all at 5.27 Å (no moment on Cu)", "energy_meV_per_magnetic_atom": 73}, {"order": "spins opposed in none of the Mn–Mn pairs at 2.90 Å, half at 3.01 Å and all at 5.27 Å (0.2 μB on only half of the Cu)", "energy_meV_per_magnetic_atom": 86}, {"order": "spins opposed in all of the Mn–Mn pairs at 2.90 Å, half at 3.01 Å and none at 5.27 Å (no moment on Cu)", "energy_meV_per_magnetic_atom": 87}]}, "ground_state": {"method": "r²SCAN+U", "program": "dft", "energy_above_hull_meV_per_atom": 33}, "notes_on_the_results": {"notes": ["By their coarse meshes of k-points, the list's energies can be several meV off.", "The runs in the list of orders had another structure, spin state or filling of the orbitals than the ground state, so their energies don't measure the coupling of its spins.", "In r²SCAN the crystal comes out antiferromagnetic instead.", "The crystal's relaxation began in space group Fd-3m with 14 atoms in the primitive cell, and didn't keep that symmetry.", "This is the lowest state found from 23 collinear starts. The list's distances and energies, per Mn, are from rougher runs with fewer k-points, on one structure close to the final one. With the two compared states relaxed and with the full k-points, the best other state whose large spins aren't parallel lies 65 meV per Mn higher. The list leaves out further states, from +93 up.", "The starting structure's symmetry leaves electrons in a partly filled degenerate level, so strains that split it were tried too, and led to this state.", "Parallel spins gain 64 meV per Mn on leaving the crystal's symmetry, under which the electrons share a degenerate level's orbitals equally. That comes from filling some of those orbitals rather than others, together with the distortion, and mostly from the filling if the atoms hardly move.", "The electrons with a U may settle in several states, and this is the lowest that a search found in this cell. The orbitals with a U have less symmetry than the starting structure, and the atoms were free to follow.", "It is a half-metal, with its gap in the minority spin.", "The crystal comes out as a metal with its U, which suits insulators: a U favours moments, and an order of charges or orbitals that would open a gap can be missed."]}}